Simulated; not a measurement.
{"formula": "Ta2Se3S", "space_group": "P-6m2", "property": "Bader charges", "method": {"name": "r²SCAN+rVV10, with Bader's analysis of the density", "program": "our DFT code", "known_error": "In our tests on over 100 crystals, our DFT code's and VASP's mean charges of an element differed by 0.01 e in the median, and by about 0.3 e at most, in perchlorates, where our DFT code's match a calculation with all the electrons."}, "notes": ["Sites are numbered by element in the order of the structure's list, and are given only where an element's atoms differ by 0.05 e or more.", "A Bader charge is not an oxidation state: in a salt it's usually smaller, and in an alloy it also counts how the atoms share the space.", "Our own script averages the atoms' charges, and gives any maximum of the density on a bond between two like atoms of a non-metal or metalloid to those atoms.", "Electrons between the atoms, as in an electride, count as an atom's unless the density has a maximum there.", "The values leave out spin–orbit coupling.", "The remaining notes are on the crystal's structure and ground state.", "The magnetic orders were compared without spin–orbit coupling, which is strong on Ta, and can change which is lowest.", "r²SCAN+rVV10 can give a metal moments that are too large, or that the real one lacks, and can choose the wrong order."], "caution": "The crystal's structure or ground state is in some doubt; see the notes after the results.", "values": {"mean_charges_e": {"Ta": 1.7, "Se": -0.81, "S": -0.97}, "charges_of_unlike_sites_e": {"Ta1": 1.89, "Ta2": 1.63, "Ta3": 1.64}, "mean_basin_volumes_Å3": {"Ta": 13.6, "Se": 26.2, "S": 24.4}}, "structure": {"cell": {"a": 3.42, "c": 25.694}, "sites": [["Ta", "1a", 0, 0, 0], ["Ta", "1b", 0, 0, 0.5], ["Ta", "2h", "1/3", "2/3", 0.2457], ["Se", "2g", 0, 0, 0.1805], ["Se", "2g", 0, 0, 0.311], ["Se", "2h", "1/3", "2/3", 0.4348], ["S", "2h", "1/3", "2/3", 0.0595]], "relaxed_in": "r²SCAN+rVV10", "starting_structure": "a calculated one from the Alexandria database"}, "ground_state": {"method": "r²SCAN+rVV10", "program": "our DFT code", "energy_above_hull_meV_per_atom": 10, "magnetic_order": "ferromagnetic", "kind_of_order_is_decided_in_this_method": false}, "notes_on_the_results": {"notes": ["The remaining notes are on the crystal's structure and ground state.", "The crystal's relaxation began in space group P3m1 with 12 atoms in the primitive cell, and ended within 0.03 Å of the higher symmetry of space group P-6m2.", "The magnetic order is undecided, since the lowest states are too close to rank with confidence."]}, "run_times": {"this_property": ["Our DFT code, r²SCAN+rVV10 single point with Bader charges (12 atoms, 441 k-points, spin-polarised): 79 s on 16 vCPUs (AMD EPYC)."]}}